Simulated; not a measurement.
{"formula": "Ag3TaS4", "space_group": "P-43m", "property": "point defect", "of": {"defect": "interstitial H"}, "method": {"name": "r²SCAN+rVV10 supercell at one k-point, searched from several starting structures in PBEsol, corrected for its size, and set against HSE06's band edges", "program": "VASP 6.6.1, with our DFT code for the band edges and the permittivity, and pydefect 0.10.1 for the correction", "known_error": "Hydrogen's levels were 0.07 eV from measured ones on average in eight semiconductors; formation energies were 0.5 eV off for Schottky and Frenkel pairs, nearly all in halides, and a like calculation of neutral oxygen vacancies was 0.8 eV off."}, "notes": ["Charges from +1 to −1 were calculated, in a supercell of 48 atoms whose images lie 10.4 Å apart. There, at one mean-value k-point, away from Γ, VASP relaxed ten defect structures with PBEsol, and then, with r²SCAN+rVV10, the best at each charge that the defect held. A relaxation stops, often at its first step in the second functional, once it is predicted to gain under 4 meV more in the first or 8 meV in the second, and that gain is counted. One that runs out of steps may have up to 50 meV left. The size correction (after Kumagai and Oba) uses a static permittivity of 4.9.", "H₂ is taken as no richer than at 1000 K and 1 bar, and all else is at 0 K. Steam and hydrogen's other gaseous compounds are counted only as solids at 0 K, so in a crystal that hydrogen reduces easily the true formation energy is higher.", "Only its likeliest places were calculated, so a lower one may have been missed. Only the nearest neighbours are listed, so longer bonds may be left out. HSE06 often makes so wide a gap too narrow, by a few tenths of an eV or, in the widest, by over 2 eV, so levels may lie further from one edge or both than is given, and one just inside the true gap may be missed. The edges' error also passes into the formation energies of charged states, and of those with a shallow or localised carrier.", "The remaining notes are on the crystal's structure and ground state.", "r²SCAN+rVV10 puts Cu's and Ag's filled d levels too high, so such a compound's gap is typically 0.6 to 1.1 eV too narrow, and can close."], "structure": {"cell": {"a": 6.015}, "sites": [["Ag", "3c", 0, 0.5, 0.5], ["Ta", "1b", 0.5, 0.5, 0.5], ["S", "4e", 0.2762, 0.2762, 0.2762]], "relaxed_in": "r²SCAN+rVV10", "starting_structure": "a calculated one, made by putting other elements into a structure from the Materials Project or the Crystallography Open Database and relaxing it with the learned potential PET-OMat"}, "values": {"host_band_gap_eV": 2.78, "stable_charges": [1, -1], "further_charges_may_be_stable": true, "transition_levels": [{"charges": "+1/-1", "above_valence_band_eV": 1.45, "below_conduction_band_eV": 1.33}], "formation_energy_with_fermi_level_at_valence_band_top_eV": {"+1": 0.96, "0": 2.46, "-1": 3.86}, "formation_energy_with_fermi_level_in_mid_gap_eV": 2.35, "growth_for_these_energies": {"favours_the_defect": "most", "chemical_potentials_from_elements_at_0_K_eV": {"H": -0.71}, "in_equilibrium_with": ["H₂ gas at 1000 K and 1 bar"]}, "capture_of_a_carrier": {"charge_before": -1, "captures": "hole", "zero_phonon_line_eV": 1.4, "relaxation_energy_eV": 0.19, "mean_phonon_energy_meV": 89, "huang_rhys_factor": null, "classical_barrier_to_nonradiative_capture_eV": 1.96, "emission_peak_if_radiative_eV": 1.21, "emission_width_at_300_K_eV": 0.31}}, "ground_state": {"method": "r²SCAN+rVV10", "program": "our DFT code", "energy_above_hull_meV_per_atom": 34, "magnetic_order": "none"}, "notes_on_the_results": {"notes": ["Aligned by the mean electrostatic potential, HSE06's valence-band top lies 0.41 eV below r²SCAN+rVV10's, and its conduction-band bottom 0.36 eV above r²SCAN+rVV10's, whose gap is 2.01 eV with the supercell's settings. These values leave out spin–orbit coupling, which narrows the ground state's gap by 0.05 eV. Unless it is said below, a deep level stays put while those edges move, so its depth changes by that edge's shift.", "The level (+1/−1) takes more than one electron at once, but there the charge 0 lies 0.05 eV higher, so near that a negative U isn't shown.", "At a charge of +1, it has 1 S at 1.36 Å. At a charge of −1, it has 1 Ta at 1.80 Å.", "At a charge of −1 the defect can capture a hole from the valence-band top, which frees 1.40 eV. The atoms then move, by 2.3 amu^½ Å in mass-weighted distance, and give 0.19 eV to phonons, so the emission peaks at 1.21 eV. Of that relaxation, 0.03 eV is the correction for the cell's size, mostly for the ions' polarisation beyond it. The motion and its forces are only those within the cell. By the forces that set off that motion, the phonons' mean energy is 89 meV, and so the Huang–Rhys factor is 2.1. That makes the band 0.30 eV wide at half its height in the cold, and 0.31 eV at 300 K. The two states' parabolas cross 2.0 eV up, which is the classical barrier to capture without light. Any error in HSE06's gap passes into these energies. This capture is at the level (0/−1), 1.40 eV above the valence-band top and 1.38 eV below the conduction-band bottom. That isn't among the levels above, since the state at a charge of 0 misses being stable by 0.05 eV where it comes nearest. In that state, with one unpaired electron and 63% of the atoms' spin on one H and four S, it has 1 Ta at 1.96 Å and 1 Ag at 2.35 Å. Stiff modes rule the phonons' mean energy, and far softer ones the atoms' motion, so that Huang–Rhys factor can't be trusted. In our tests in GaN, this method's emission peaks were 0.15 to 0.9 eV too low."]}, "run_times": {"this_property": ["Our DFT code, r²SCAN single point, 2 runs (8 atoms): 7 s (54 k-points) and 8 s (256 k-points) on 4 vCPUs (AMD EPYC).", "Our DFT code, r²SCAN single point with band energies, 3 runs (8 atoms, 54 k-points): from 7 s (bands at 6 k-points) to 11 s (bands at 4 k-points) on 4 vCPUs, summing to 26 s.", "Our DFT code, HSE06 single point with band energies (8 atoms, 54 k-points, bands at 2 k-points): 42 s on 16 vCPUs (AMD EPYC).", "Our DFT code, r²SCAN single point with band energies (8 atoms, 5×5×5 k-mesh, bands at 4 k-points): 6 s on 4 vCPUs (AMD EPYC).", "Our DFT code, r²SCAN DFPT Γ-point phonons, permittivity and Born charges with their ground state (8 atoms, 5×5×5 k-mesh, further k-points of its own for the field's response): 24 s on 16 vCPUs (AMD EPYC).", "pydefect, finite-size charge corrections, 11 runs: 2 to 3 s each on 4 vCPUs (AMD EPYC), summing to 30 s.", "Its runs, timed or not, include those on the perfect crystal, and any on an element, but not those behind its hull of competing phases."]}}